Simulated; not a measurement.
{"formula": "C6H15BrN3NaO3", "space_group": "P31c", "property": "orbital make-up of the electronic states", "method": {"name": "r²SCAN+rVV10, with Löwdin's projections of the states", "program": "our DFT code", "known_error": "In our tests on 61 crystals, our DFT code and VASP agreed within 0.05 eV on a centre and 1 point on a share nine times in ten, but another choice of orbitals often changes a share by 10 to 60% of itself, and typically moves a centre by 0.1 eV, or by 0.3 for an early metal's d and 0.7 for a metal's p."}, "notes": ["Our DFT code projects the states on free atoms' orbitals, made orthogonal by Löwdin's method, and our own script averages over energy, so counts and shares are approximate.", "A shell's centre is the mean energy of the middle 80% of its filled states, over all its element's atoms, and its marks are the means around their 10% and 90% points. Its count includes its share of the bonds, so a formally empty shell has one too.", "What a shell has below the lowest energy that is counted, as in the 2s bands of N, O and F, is left out, so its count can be short.", "Energies are from the valence-band top, and states are counted down to −12 eV. A shell may have gaps between its marks, so its centre is a mean and needn't be a level. Weight in a distant band can pull a mark far out, and the centre too.", "The shares of the highest filled and the lowest empty state are means over any states that are degenerate with them. Those within 0.3 eV can differ, since a flatter band nearby can outweigh that state.", "These states are calculated without spin–orbit coupling, which would split Br 4p.", "The remaining notes are on the crystal's structure and ground state.", "The gap in r²SCAN+rVV10 is typically 20 to 30% too narrow, by our tests."], "caution": "Some of these results are doubtful; see the notes after them.", "values": {"filled_shells": {"C 2p": {"electrons_per_atom": 2.6, "centre_eV": -5.06, "lower_mark_eV": -8.7, "upper_mark_eV": -1.4}, "O 2p": {"electrons_per_atom": 4.7, "centre_eV": -3.71, "lower_mark_eV": -8.1, "upper_mark_eV": -0.7}, "N 2p": {"electrons_per_atom": 4.1, "centre_eV": -3.81, "lower_mark_eV": -7.5, "upper_mark_eV": -0.1}, "H 1s": {"electrons_per_atom": 0.6, "centre_eV": -5.36, "lower_mark_eV": -9.0, "upper_mark_eV": -1.8}, "Br 4p": {"electrons_per_atom": 5.6, "centre_eV": -0.9, "lower_mark_eV": -1.7, "upper_mark_eV": -0.2}}, "shares_within_0.3_eV_of_the_valence_band_top_percent": {"N 2p": 40, "C 2p": 18, "O 2p": 17, "Br 4p": 13, "H 1s": 5, "the rest": 6}, "shares_within_0.3_eV_of_the_conduction_band_bottom_percent": {"H 1s": 38, "C 2p": 15, "N 2p": 2, "O 2p": 1, "the rest": 43}, "shares_of_the_highest_filled_state_percent": {"N 2p": 38, "C 2p": 19, "O 2p": 19, "Br 4p": 14, "H 1s": 5, "the rest": 5}, "shares_of_the_lowest_empty_state_percent": {"H 1s": 37, "C 2p": 15, "N 2p": 2, "O 2p": 1, "the rest": 45}}, "structure": {"cell": {"a": 7.984, "c": 8.732}, "sites": [["Na", "2b", "1/3", "2/3", -0.0035], ["C", "6c", 0.1402, 0.4986, 0.4018], ["C", "6c", 0.1619, 0.6909, 0.3509], ["O", "6c", 0.1317, 0.6867, 0.1893], ["N", "6c", 0.0505, 0.3904, 0.8583], ["H", "6c", 0.0565, 0.2695, 0.886], ["H", "6c", 0.0601, 0.4, 0.7422], ["H", "6c", 0.0493, 0.708, 0.4087], ["H", "6c", 0.0913, 0.781, 0.166], ["H", "6c", 0.1461, 0.5043, 0.5274], ["Br", "2a", 0, 0, 0.1014]], "relaxed_in": "r²SCAN+rVV10", "starting_structure": "a measured one from the Crystallography Open Database"}, "ground_state": {"method": "r²SCAN+rVV10", "program": "our DFT code", "energy_above_hull_meV_per_atom": 130, "magnetic_order": "none"}, "notes_on_the_results": {"notes": ["The rest of the states lies in shells that aren't named, such as most elements' outer s, or in no orbital, as between the atoms. At the conduction-band bottom it is so large that the named shells are a poor description. Most metals' empty p shells aren't projected on, so their neighbours' counts and shares take in part of that weight."]}, "run_times": {"this_property": ["Our DFT code, r²SCAN+rVV10 single point with density of states (58 atoms, 48 k-points, 448-point k-mesh for the density of states): 72 s on 16 vCPUs (AMD EPYC)."]}}